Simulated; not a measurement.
{"formula": "HgBHS", "space_group": "R3m", "property": "orbital make-up of the electronic states", "method": {"name": "r²SCAN+rVV10, with Löwdin's projections of the states", "program": "our DFT code", "known_error": "In our tests on 61 crystals, our DFT code and VASP agreed within 0.05 eV on a centre and 1 point on a share nine times in ten, but another choice of orbitals often changes a share by 10 to 60% of itself, and typically moves a centre by 0.1 eV, or by 0.3 for an early metal's d and 0.7 for a metal's p."}, "notes": ["Our DFT code projects the states on free atoms' orbitals, made orthogonal by Löwdin's method, and our own script averages over energy, so counts and shares are approximate.", "A shell's centre is the mean energy of the middle 80% of its filled states, over all its element's atoms, and its marks are the means around their 10% and 90% points. Its count includes its share of the bonds, so a formally empty shell has one too.", "Energies are from the valence-band top, and states are counted down to −12 eV, or −17 for Hg 5d, B 2p and S 3p. A shell may have gaps between its marks, so its centre is a mean and needn't be a level. Weight in a distant band can pull a mark far out, and the centre too.", "The shares of the highest filled and the lowest empty state are means over any states that are degenerate with them. Those within 0.3 eV can differ, since a flatter band nearby can outweigh that state.", "These states are calculated without spin–orbit coupling, which would split Hg 5d."], "caution": "Some of these results are doubtful; see the notes after them.", "structure": {"cell": {"a": 3.079, "c": 23.157}, "sites": [["Hg", "3a", 0, 0, 0], ["B", "3a", 0, 0, 0.4923], ["H", "3a", 0, 0, 0.4406], ["S", "3a", 0, 0, 0.1932]], "relaxed_in": "r²SCAN+rVV10", "starting_structure": "a calculated one from the Open Quantum Materials Database"}, "values": {"filled_shells": {"Hg 5d": {"electrons_per_atom": 10.0, "centre_eV": -6.89, "lower_mark_eV": -7.8, "upper_mark_eV": -6.2}, "B 2p": {"electrons_per_atom": 2.2, "centre_eV": -7.18, "lower_mark_eV": null, "upper_mark_eV": -4.3}, "H 1s": {"electrons_per_atom": 0.9, "centre_eV": -6.74, "lower_mark_eV": -9.9, "upper_mark_eV": -3.7}, "S 3p": {"electrons_per_atom": 4.1, "centre_eV": -6.4, "lower_mark_eV": -10.6, "upper_mark_eV": -3.9}}, "shares_within_0.3_eV_of_the_valence_band_top_percent": {"Hg 5d": 3, "B 2p": 2, "S 3p": 1, "the rest": 94}, "shares_within_0.3_eV_of_the_conduction_band_bottom_percent": {"B 2p": 4, "H 1s": 2, "S 3p": 1, "Hg 5d": 1, "the rest": 92}, "shares_of_the_highest_filled_state_percent": {"B 2p": 3, "S 3p": 2, "Hg 5d": 2, "the rest": 94}, "shares_of_the_lowest_empty_state_percent": {"B 2p": 5, "S 3p": 1, "H 1s": 1, "the rest": 93}}, "ground_state": {"method": "r²SCAN+rVV10", "program": "our DFT code", "energy_above_hull_meV_per_atom": 74, "magnetic_order": "none"}, "notes_on_the_results": {"notes": ["Part of B 2p lies far down, among the s bands, which pull its lower mark down to −13.6 eV, so that isn't given as a value.", "The rest of the states lies in shells that aren't named, such as most elements' outer s, or in no orbital, as between the atoms. At the valence-band top and conduction-band bottom it is so large that the named shells are a poor description. Most metals' empty p shells aren't projected on, so their neighbours' counts and shares take in part of that weight.", "The remaining notes are on the crystal's structure and ground state.", "In r²SCAN+rVV10, a gap as narrow as this crystal's is often half the real one, or less.", "Spin–orbit coupling takes the ground state's density of states at the Fermi level from 0.00 to 0.02 per eV per atom."]}, "run_times": {"this_property": ["Our DFT code, r²SCAN+rVV10 single point with density of states (4 atoms, 11×11×11 k-mesh, 21×21×21 k-mesh for the density of states): 27 s on 16 vCPUs (Intel Xeon)."]}}